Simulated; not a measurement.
{"formula": "C10H6O4", "space_group": "P2_1/c", "property": "effective masses", "method": {"name": "r²SCAN+rVV10 without spin–orbit coupling or phonons, as the bare bands' conductivity masses, averaged over each edge's carriers at 300 K", "program": "The DFT code and BoltzTraP2 26.3.1", "known_error": "We have no test on crystals of molecules or on bands as narrow as its electrons', whose masses depend strongly on the functional, and whose real carriers often hop as small polarons."}, "notes": ["A carrier's mass is the harmonic mean over directions.", "The distance to the next band is the least at one k-point, among the states within 0.1 eV of the edge.", "Values are capped at 50 mₑ. A heavier mass is only rough, and the interpolation's noise can make it far too light.", "Coordinates of k are in the reciprocal axes of the conventional cell."], "caution": "The crystal's structure or ground state is in some doubt; see the notes after the results.", "structure": {"cell": {"a": 6.005, "b": 12.095, "c": 5.553, "beta": 108.86}, "sites": [["C", "4e", 0.0809, 0.0224, 0.4439], ["C", "4e", 0.1775, 0.6282, 0.6697], ["C", "4e", 0.1907, 0.5182, 0.7771], ["C", "4e", 0.3014, 0.1563, 0.378], ["C", "4e", 0.3313, 0.0705, 0.2354], ["H", "4e", 0.0692, 0.6894, 0.7268], ["H", "4e", 0.376, 0.2381, 0.4146], ["H", "4e", 0.4455, 0.0693, 0.1199], ["O", "4e", 0.1495, 0.1283, 0.506], ["O", "4e", 0.2852, 0.6536, 0.5244]], "relaxed_in": "r²SCAN+rVV10", "starting_structure": "a measured one from the Crystallography Open Database"}, "values": {"electron_mass_mₑ": 3.2, "electron_masses_by_direction_mₑ": {"at 6° from a": 1.3, "at 6° from the normal to the ab plane": 5.2, "along b": "over 50"}, "electron_density_of_states_mass_mₑ": 6.9, "effective_density_of_conduction_states_at_300_K_per_cm3": 4.5e+20, "conduction_bottom_at": "zone-boundary point k = (0, 0.5, 0.5)", "distance_to_the_next_conduction_band_eV": 0.0, "hole_mass_mₑ": 2.4, "hole_masses_by_direction_mₑ": {"at 2° from a": 0.84, "at 2° from the normal to the ab plane": 22, "along b": "over 50"}, "hole_density_of_states_mass_mₑ": 8.6, "effective_density_of_valence_states_at_300_K_per_cm3": 6.3e+20, "valence_top_at": "Γ", "distance_to_the_next_valence_band_eV": 0.0}, "ground_state": {"method": "r²SCAN+rVV10", "program": "dft", "energy_above_hull_meV_per_atom": 351, "magnetic_order": "none"}, "notes_on_the_results": {"notes": ["Electrons, whose edge lies at the zone-boundary point k = (0, 0.5, 0.5): 1.33 mₑ at 6° from a, 5.16 at 6° from the normal to the ab plane and 260 along b, with a harmonic mean of 3.15. Their density-of-states mass, with all bands and valleys, is 6.90 mₑ. Two bands meet at the edge, to within 5 meV.", "Holes, whose edge lies at Γ: 0.84 mₑ at 2° from a, 21.8 at 2° from the normal to the ab plane and 57 along b, with a harmonic mean of 2.40. Their density-of-states mass, with all bands and valleys, is 8.58 mₑ. Two bands meet at the edge, to within 5 meV.", "The remaining notes are on the crystal's structure and ground state.", "In our tests on crystals of molecules, so narrow a gap in r²SCAN+rVV10 was typically 25 to 40% narrower than HSE06's, which may itself be too narrow."]}, "run_times": {"this_property": ["r²SCAN+rVV10 single point with band energies, 5 runs (40 atoms, 24 k-points): from 13 s (bands at 256 k-points) to 60 s (bands at 320 k-points) on 16 vCPUs, summing to 2.4 min.", "BoltzTraP2, band interpolation and Boltzmann transport (40 atoms, 4 bands, 445 irreducible k-points): 4 s on 4 vCPUs (AMD EPYC).", "Together these used 39 vCPU-minutes."]}}